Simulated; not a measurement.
{"material": "amorphous Fe₅₅Si₄₅", "nominal_atomic_percent": {"Fe": 55.0, "Si": 45.0}, "how_its_cells_were_made": "The learned potential PET-OMat-S 1.0 cooled 4 melts of about 100 atoms (starting temperature 1500 to 1600 K) at 17 to 18 K/ps, with its pressure corrected to DFT's, to 45% of their starting temperature, and then to 300 K in a few ps. VASP, in r²SCAN at one k-point, with collinear spin from a ferromagnetic start, then relaxed each glass's atoms and volume at 0 K. So fast a quench leaves more disorder than a real glass has, and the composition may really crystallise or unmix.", "cell": "Number 1 of 4. One cell's values scatter about the glass's.", "atoms_in_the_cell": {"Fe": 55, "Si": 45}, "structure": {"method": "A learned potential's quench, relaxed in r²SCAN by VASP.", "cubic_cell_side_angstrom": 10.543, "positions_angstrom": {"Fe": [[8.17, 0.39, 5.7], [3.64, 0.59, 3.19], [2.5, 3.6, 8.25], [8.0, 0.98, 9.76], [9.97, 6.39, 9.02], [2.43, 6.74, 4.43], [7.15, 5.56, 0.99], [8.82, 3.03, 1.33], [5.04, 3.33, 3.88], [3.74, 6.1, 8.45], [3.13, 6.76, 0.77], [2.15, 5.66, 6.66], [1.9, 0.4, 5.3], [6.54, 3.19, 0.07], [7.74, 1.88, 3.73], [9.0, 5.56, 2.74], [9.51, 7.45, 1.02], [10.13, 0.96, 2.98], [1.97, 1.06, 1.19], [0.22, 9.83, 1.09], [6.09, 9.56, 5.96], [10.24, 7.58, 4.53], [2.87, 9.25, 1.05], [6.31, 5.83, 3.65], [6.85, 3.3, 8.06], [5.88, 1.83, 2.03], [4.11, 2.33, 10.26], [3.81, 7.97, 6.64], [5.25, 9.05, 10.22], [1.2, 10.16, 9.26], [1.49, 7.8, 8.01], [8.43, 5.03, 6.9], [1.67, 2.4, 3.55], [7.51, 9.36, 7.92], [1.28, 7.92, 2.34], [4.28, 3.93, 6.57], [9.48, 2.41, 7.55], [10.15, 1.9, 5.24], [1.6, 3.01, 6.14], [5.85, 2.07, 5.98], [0.03, 4.84, 5.15], [9.46, 8.86, 9.55], [7.29, 9.77, 3.03], [7.33, 7.44, 9.93], [5.92, 5.71, 7.69], [4.95, 4.54, 1.39], [6.58, 7.1, 5.96], [2.71, 4.24, 0.17], [0.88, 5.79, 0.89], [10.24, 1.38, 0.04], [4.8, 10.22, 7.97], [2.49, 4.59, 2.5], [0.35, 3.81, 9.85], [5.37, 7.65, 1.8], [9.92, 8.77, 6.99]], "Si": [[0.7, 3.21, 1.55], [5.67, 8.0, 8.11], [9.54, 9.05, 2.92], [7.64, 5.26, 9.17], [8.74, 3.11, 9.54], [6.85, 0.96, 7.71], [9.31, 5.14, 0.42], [1.03, 7.95, 10.39], [5.27, 6.41, 10.26], [6.42, 4.57, 5.63], [4.29, 1.95, 7.89], [10.35, 10.05, 5.06], [4.46, 6.04, 5.52], [3.49, 8.42, 3.15], [0.68, 5.86, 3.18], [4.15, 6.04, 3.04], [1.57, 10.22, 3.05], [1.55, 8.47, 5.69], [3.31, 8.27, 9.31], [8.41, 6.09, 4.86], [3.6, 2.6, 1.97], [7.08, 3.91, 2.68], [3.9, 9.85, 5.15], [1.81, 1.96, 9.61], [3.51, 0.16, 9.88], [4.79, 4.14, 9.11], [9.58, 3.38, 3.53], [0.99, 1.18, 7.34], [2.69, 4.38, 4.72], [7.63, 7.45, 2.38], [8.08, 2.89, 5.86], [5.83, 0.8, 10.33], [1.65, 5.71, 9.19], [3.54, 1.99, 5.23], [8.2, 7.22, 7.68], [10.4, 6.58, 6.65], [8.24, 0.81, 1.58], [5.78, 0.66, 4.16], [0.16, 4.32, 7.55], [7.51, 9.42, 0.47], [9.47, 0.2, 8.13], [5.17, 10.04, 1.82], [5.93, 8.15, 4.0], [2.6, 9.96, 7.35], [8.25, 8.6, 5.27]]}}, "density": {"method": "The volume that VASP's r²SCAN gave after the learned potential's quench.", "known_error": "Against 31 measured amorphous metals it was 3% high on average, and its root-mean-square error in a change was 9%.", "g_per_cm3": 6.14}}